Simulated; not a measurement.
{"formula": "BaRhF5", "space_group": "C2/c", "property": "refractive index and optical absorption", "method": {"name": "r²SCAN by independent particles, moved to HSE06's gap, without excitons, local fields, phonons or spin–orbit coupling", "program": "dft"}, "notes": ["If this gap lies between the filled and the empty d levels of Rh, excitations within that shell can absorb light far below it.", "The onsets share the error of HSE06's gap. In our tests on 13 compounds of Ru, Rh or Os without moments, to which it gave under 2.3 eV, HSE06's gap was always wider than the measured one, by 0.35 eV on average.", "Coordinates of k are in the reciprocal axes of the conventional cell."], "caution": "Some of these results are doubtful; see the notes after them.", "structure": {"cell": {"a": 9.84, "b": 7.193, "c": 7.913, "beta": 115.03}, "sites": [["Ba", "4e", 0, 0.4513, 0.25], ["Rh", "4a", 0, 0, 0], ["F", "4e", 0, 0.0683, 0.25], ["F", "8f", 0.0209, 0.2711, 0.9716], ["F", "8f", 0.2181, 0.0331, 0.6177]], "relaxed_in": "r²SCAN", "starting_structure": "a calculated one from the Alexandria database"}, "values": {"refractive_index_at_long_wavelengths": 1.6, "electronic_permittivity": 2.55, "refractive_index_at_589_nm": 1.63, "refractive_index_at_589_nm_by_polarisation": {"along b": 1.57, "perpendicular to the bc plane": 1.59, "along c": 1.73}, "birefringence_at_long_wavelengths": 0.106, "birefringence_at_589_nm": 0.165, "abbe_number": 17, "onset_of_direct_absorption_at_1_per_μm_eV": 3.36, "onset_above_band_gap_eV": 0.49, "onset_of_direct_absorption_at_10_per_μm_eV": 3.45, "direct_absorption_at_589_nm_per_μm": 0, "efficiency_of_an_ideal_solar_cell_0.5_μm_thick_by_direct_absorption_percent": 1.8}, "ground_state": {"method": "r²SCAN", "program": "dft", "energy_above_hull_meV_per_atom": 118, "magnetic_order": "none"}, "notes_on_the_results": {"notes": ["The shift to HSE06's gap, of 1.82 eV, is probably set by d or f levels. It would then be false for the other transitions, and this spectrum far from the real one.", "Every transition is moved up by 1.82 eV, which makes the least direct gap 2.87 eV, as in HSE06. That is also its band gap.", "The transition across r²SCAN's least direct gap, at the zone-boundary point k = (1, 0, 0), is forbidden or nearly so: its Kane energy 2|p|²/m is under 0.01 eV. No transition at that point up to 3.0 eV higher has a mean Kane energy of 1 eV.", "Direct absorption that is under 1 per μm, but can still matter in a thick piece, begins at the least direct gap of 2.87 eV.", "Some polarisation reaches 1 per μm at 3.35 eV, and at 5.99 eV all of them do, a spread of 2.64 eV. The first polarisation lies at 3° from c and the last nearly perpendicular to the bc plane, 86° apart. In between, the strongest absorption falls back to 0.78 per μm, at 5.74 eV.", "Up to 10 eV, the mean ε₂, smoothed by 0.1 eV, has peaks of 1.4 at 3.6 eV, 2.9 at 8.1 eV and 4.0 at 8.8 eV.", "Sunlight (AM1.5G) offers 2.6 mA/cm² above the band gap of 2.87 eV, of which a film 500 nm thick on a mirror, with no reflection at its front, absorbs 0.8. With only the radiative loss of a perfect absorber with that gap, a film's efficiency would be 1.8%. That is as uncertain as the absorption near the edge.", "The shift exceeds the gap that it corrects, so the strength of the absorption near the edge is uncertain.", "The remaining notes are on the crystal's structure and ground state.", "The crystal lies 118 meV per atom above another structure of this formula, one built by analogy with a form of BaMnF₅, in space group P2_12_12_1.", "In our tests on compounds of Rh, Ir, Pd, Pt or Au with oxygen or a halogen, so narrow a gap in r²SCAN was typically 45 to 65% narrower than HSE06's, which may itself be too wide."], "on_the_method": {"known_error": "In our test on pyrite, in which so large a shift was set by d levels, this method put the edge of absorption over 1 eV too high."}}, "run_times": {"this_property": ["HSE06 single point with band energies (14 atoms, 60 k-points, bands at 6 k-points): 38 s on 16 vCPUs (AMD EPYC).", "r²SCAN single point with independent-particle optics (14 atoms, 75 k-points, 133 bands, k·p interpolation between the k-points): 70 s on 4 vCPUs (AMD EPYC).", "r²SCAN single point with independent-particle optics (14 atoms, 75 k-points, 1 k-point for the optics, 40 empty bands): 21 s on 4 vCPUs (AMD EPYC).", "Together these used 16 vCPU-minutes."]}}